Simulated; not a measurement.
{"formula": "Ga2AlAsTe3", "space_group": "Cm", "property": "Raman spectrum", "method": {"name": "harmonic modes at Γ, from force constants by displacements in r²SCAN+rVV10, and Born charges and Raman tensors by perturbation theory in r²SCAN, with Placzek's formula for a powder's areas at 532 nm and 300 K, off resonance", "program": "The DFT code, with our own scripts for the modes, their symmetries and their areas", "known_error": "In our tests on 40 insulators, half of 110 measured Raman lines were met within 1.4%, and nine in ten within 7%."}, "notes": ["Strongest means of largest area. Widths aren't calculated, and a narrow line may stand taller.", "Only a few kinds of bond are examined in naming a mode's motion, so it may also stretch others.", "Stability away from Γ wasn't calculated.", "The values leave out spin–orbit coupling."], "caution": "Some of these results are doubtful; see the notes after them.", "structure": {"cell": {"a": 13.682, "b": 4.105, "c": 7.17, "beta": 99.07}, "sites": [["Ga", "2a", 0, 0, 0], ["Ga", "2a", 0.2523, 0, 0.7583], ["Al", "2a", 0.4989, 0, 0.5317], ["As", "2a", 0.0681, 0, 0.7024], ["Te", "2a", 0.311, 0, 0.4396], ["Te", "2a", 0.5772, 0, 0.2088], ["Te", "2a", 0.8075, 0, 0.9878]], "relaxed_in": "r²SCAN+rVV10", "starting_structure": "a calculated one, made by putting other elements into a structure from the Materials Project or the Crystallography Open Database and relaxing it with the learned potential PET-OMat"}, "values": {"lines_allowed_by_symmetry": 18, "strongest_line_cm-1": null, "strongest_line_percent_of_area": null, "strongest_line_efficiency_1e-9_per_cm_per_sr": null, "total_efficiency_1e-9_per_cm_per_sr": null, "lines": [{"frequency_cm-1": 37, "symmetry": "A″", "area_percent_of_strongest": null, "kinetic_energy_and_motion": "Te 84%"}, {"frequency_cm-1": 49, "symmetry": "A′", "area_percent_of_strongest": null, "kinetic_energy_and_motion": "Te 63%, Ga 25%"}, {"frequency_cm-1": 57, "symmetry": "A″", "area_percent_of_strongest": null, "kinetic_energy_and_motion": "Te 63%, Ga 34%"}, {"frequency_cm-1": 78, "symmetry": "A″", "area_percent_of_strongest": null, "kinetic_energy_and_motion": "As 50%, Al 21%, Te 18%"}, {"frequency_cm-1": 82, "symmetry": "A′", "area_percent_of_strongest": null, "kinetic_energy_and_motion": "Te 70%, Ga 16%"}, {"frequency_cm-1": 95, "symmetry": "A′", "area_percent_of_strongest": null, "kinetic_energy_and_motion": "Te 71%, Ga 18%"}, {"frequency_cm-1": 120, "symmetry": "A′", "area_percent_of_strongest": null, "kinetic_energy_and_motion": "Te 85%"}, {"frequency_cm-1": 153, "symmetry": "A′", "area_percent_of_strongest": null, "kinetic_energy_and_motion": "Te 57%, As 30%"}, {"frequency_cm-1": 160, "symmetry": "A′", "area_percent_of_strongest": null, "kinetic_energy_and_motion": "Te 58%, As 21%, Ga 21%"}, {"frequency_cm-1": 172, "symmetry": "A″", "area_percent_of_strongest": null, "kinetic_energy_and_motion": "Ga 63%, Te 37%"}, {"frequency_cm-1": 181, "symmetry": "A″", "area_percent_of_strongest": null, "kinetic_energy_and_motion": "Ga 63%, Te 37%"}, {"frequency_cm-1": 212, "symmetry": "A′", "area_percent_of_strongest": null, "kinetic_energy_and_motion": "Ga 71%, Te 26%"}, {"frequency_cm-1": 224, "symmetry": "A′", "area_percent_of_strongest": null, "kinetic_energy_and_motion": "Ga 53%, As 38%; stretches Ga–As"}, {"frequency_cm-1": 236, "symmetry": "A′", "area_percent_of_strongest": null, "kinetic_energy_and_motion": "Ga 61%, As 22%, Te 16%"}, {"frequency_cm-1": 246, "symmetry": "A′", "area_percent_of_strongest": null, "kinetic_energy_and_motion": "Ga 61%, As 26%; stretches Ga–As"}, {"frequency_cm-1": 286, "symmetry": "A′", "area_percent_of_strongest": null, "kinetic_energy_and_motion": "Al 84%"}, {"frequency_cm-1": 317, "symmetry": "A″", "area_percent_of_strongest": null, "kinetic_energy_and_motion": "Al 71%, As 28%; stretches Al–As"}, {"frequency_cm-1": 367, "symmetry": "A′", "area_percent_of_strongest": null, "kinetic_energy_and_motion": "Al 87%"}], "optical_modes_by_where_symmetry_allows_them": {"Raman and infrared": "12A′ + 6A″"}, "mean_electronic_permittivity": 9.8}, "ground_state": {"method": "r²SCAN+rVV10", "program": "dft", "energy_above_hull_meV_per_atom": 23, "magnetic_order": "none"}, "notes_on_the_results": {"notes": ["In r²SCAN+rVV10 the least direct gap is only 0.47 eV, under our limit of 0.7 eV, below which a response of third order depends strongly on the gap, and may not be converged. So the lines' areas are unsettled, and nothing that rests on them counts as a value.", "Its lines under 50 cm⁻¹ aren't counted among the strongest, in the shares or in the efficiencies. They lie close to the laser's own line, and their areas go nearly as the inverse square of an unsure frequency. As calculated, and in percent of the strongest line above 50 cm⁻¹, those areas are 12 at 37 and 12 at 49 cm⁻¹.", "By the unsettled areas, the line of largest area above 50 cm⁻¹, at 120 cm⁻¹ and of symmetry A′, has an efficiency of 14085 × 10⁻⁹ per cm and steradian, and 39% of the area of all the transverse lines above 50 cm⁻¹. Together, they have 35932 × 10⁻⁹ per cm and steradian.", "In the vibration at 120 cm⁻¹, with the largest move of an atom taken as 0.1 Å, the first-order changes of length include +0.02 to +0.06 Å for Ga–As (2.46 to 2.49 Å long, and changing most at 2.49), +0.02 Å for Al–As (2.50 Å long), +0.01 to +0.04 Å for Ga–Te (2.54 to 2.66 Å long, and changing most at 2.66) and 0.00 to +0.03 Å for Al–Te (2.55 to 2.70 Å long, and changing most at 2.55).", "For the three strongest lines above 50 cm⁻¹ by the unsettled areas, the sites with at least 15% of the kinetic energy are: Te3 (43%) and Te1 (40%) in the A′ line at 120 cm⁻¹; Te2 (56%) in the A′ line at 95 cm⁻¹; Te1 (40%) and Te3 (16%) in the A′ line at 82 cm⁻¹. An element's sites are numbered in the structure's order.", "With a least direct gap of only 0.47 eV in r²SCAN+rVV10, the Raman strengths are rough, and in our test a gap of 1.2 eV gave ZnO the wrong strongest line. They grow fast as a gap narrows, so any error in the gap shows in them, and a laser of 2.33 eV that is near the real gap, or above it, gives other strengths, by resonance.", "Polar modes are given at their transverse frequencies, with only the Raman area that is scattered within about 15 cm⁻¹ of those. Their longitudinal and oblique waves scatter at other frequencies, up to 377 cm⁻¹, and are left out of the lines, the total and the shares.", "The remaining notes are on the crystal's structure and ground state.", "In r²SCAN+rVV10, a gap as narrow as this crystal's is often half the real one, or less."]}, "run_times": {"this_property": ["r²SCAN+rVV10 finite-difference Γ-point phonons with their ground state (7 atoms, 192 k-points): 3.7 min on 16 vCPUs (Intel Xeon).", "r²SCAN DFPT permittivity and Born charges with their ground state (7 atoms, 192 k-points, further k-points of its own for the field's response): 2.4 min on 16 vCPUs (AMD EPYC).", "r²SCAN DFPT Raman tensors and χ⁽²⁾ with their ground state (7 atoms, 144 k-points, 1,014-point k-mesh for the density and further k-points of its own for the field's response): 26 min on 16 vCPUs (Intel Xeon).", "Together these used 8.5 vCPU-hours."]}}